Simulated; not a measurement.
{"formula": "Mn3VSe4", "space_group": "P-43m", "property": "infrared spectrum", "method": {"name": "r²SCAN+U+rVV10 (U = 1.7 eV on Mn and 1 eV on V), from the harmonic vibrations at Γ and the Born charges, with those charges from Berry phases, and with the electronic permittivity in HSE06", "program": "dft", "known_error": "In our tests of r²SCAN on 200 measured infrared and Raman lines of 41 crystals, half of the frequencies were within 1.6% and nine in ten within 7%, soft ones worst, but no intensity was compared with a measurement; none of those tests was on a magnet or was in r²SCAN+U+rVV10."}, "notes": ["By symmetry, the optical modes are 5A1 + 7E, seen in both Raman and infrared spectra; and 2A2, seen in neither.", "Only a few kinds of bond are examined in naming a mode's motion, so it may also stretch others.", "The lines are at their harmonic, transverse frequencies. Stability away from Γ wasn't calculated. Intensities are areas, averaged over directions and for a mole of the formula as it's written. A relative one has the largest as 100, and is null where symmetry forbids the line. Brackets give the direction of the field that is absorbed. Only the main shares of the kinetic energy are given.", "HSE06, or a U, can also open a gap in a crystal that is really a metal, and an insulator's response then doesn't apply to it.", "The remaining notes are on the crystal's structure and ground state.", "Without a U, r²SCAN+rVV10 can turn an insulating sulfide or selenide with moments into a metal, as r²SCAN did GaV₄S₈ in our tests, though most such metals had no gap in HSE06 either.", "r²SCAN+rVV10 can give a metal moments that are too large, or that the real one lacks, and can choose the wrong order.", "r²SCAN's large moments on Mn made several metals' volumes over 5% too large in our tests."], "caution": "Some of these results are doubtful; see the notes after them.", "structure": {"cell": {"a": 5.852}, "sites": [["Mn", "3c", 0, 0.5, 0.5], ["V", "1b", 0.5, 0.5, 0.5], ["Se", "4e", 0.2552, 0.2552, 0.2552]], "relaxed_in": "r²SCAN+rVV10", "starting_structure": "a calculated one from the Alexandria database"}, "values": {"infrared_active_lines": 12, "strongest_line_cm-1": 218, "its_intensity_km_per_mol": 427, "total_intensity_km_per_mol": 1158, "highest_polar_longitudinal_frequency_cm-1": 285, "lines": [{"frequency_cm-1": 59, "symmetry": "E (⊥ c)", "relative_intensity": 0, "raman_active": true, "kinetic_energy": "Mn 51%, Se 49%"}, {"frequency_cm-1": 61, "symmetry": "A2", "relative_intensity": null, "raman_active": false, "kinetic_energy": "Se 55%, Mn 45%"}, {"frequency_cm-1": 109, "symmetry": "A1 (∥ c)", "relative_intensity": 2, "raman_active": true, "kinetic_energy": "Se 70%, V 20%"}, {"frequency_cm-1": 110, "symmetry": "E (⊥ c)", "relative_intensity": 15, "raman_active": true, "kinetic_energy": "Se 75%, Mn 19%"}, {"frequency_cm-1": 144, "symmetry": "E (⊥ c)", "relative_intensity": 20, "raman_active": true, "kinetic_energy": "Se 74%, Mn 18%"}, {"frequency_cm-1": 159, "symmetry": "A1 (∥ c)", "relative_intensity": 4, "raman_active": true, "kinetic_energy": "Mn 74%, V 17%"}, {"frequency_cm-1": 172, "symmetry": "A1 (∥ c)", "relative_intensity": 0, "raman_active": true, "kinetic_energy": "Se 92%"}, {"frequency_cm-1": 176, "symmetry": "E (⊥ c)", "relative_intensity": 5, "raman_active": true, "kinetic_energy": "Mn 55%, Se 26%, V 19%"}, {"frequency_cm-1": 189, "symmetry": "E (⊥ c)", "relative_intensity": 41, "raman_active": true, "kinetic_energy": "Se 53%, Mn 46%", "motion": "stretches Mn–Se"}, {"frequency_cm-1": 209, "symmetry": "A2", "relative_intensity": null, "raman_active": false, "kinetic_energy": "Mn 55%, Se 45%", "motion": "stretches Mn–Se"}, {"frequency_cm-1": 218, "symmetry": "E (⊥ c)", "relative_intensity": 100, "raman_active": true, "kinetic_energy": "Mn 61%, Se 39%", "motion": "stretches Mn–Se"}, {"frequency_cm-1": 221, "symmetry": "A1 (∥ c)", "relative_intensity": 83, "raman_active": true, "kinetic_energy": "Mn 59%, Se 40%", "motion": "stretches Mn–Se"}, {"frequency_cm-1": 266, "symmetry": "A1 (∥ c)", "relative_intensity": 0, "raman_active": true, "kinetic_energy": "V 52%, Se 30%, Mn 18%", "motion": "stretches V–Se"}, {"frequency_cm-1": 285, "symmetry": "E (⊥ c)", "relative_intensity": 0, "raman_active": true, "kinetic_energy": "V 59%, Se 23%, Mn 18%", "motion": "stretches V–Se"}]}, "ground_state": {"method": "r²SCAN+rVV10", "program": "dft", "energy_above_hull_meV_per_atom": 199, "magnetic_order": "ferrimagnetic"}, "notes_on_the_results": {"notes": ["Those differ slightly, which adds to the error of any difference between the runs, and can by itself fail a check.", "In r²SCAN+rVV10 the gap is under 0.3 eV, so the crystal was relaxed again in r²SCAN+U+rVV10, with a U of 1.7 eV on Mn and 1 eV on V. These results are for that crystal, and the structure that is given is the one from which it began. The new cell is 5.4% larger, with the space group R3m, and its gap on the k-mesh is 1.11 eV. Any axes, sites and symmetries in these results are that group's. In our tests HSE06's electronic permittivity was 5% below the measured one in MnO, and 7 to 25% below PBEsol+U's in four oxides.", "The second strongest line, at 221 cm⁻¹, is 83% as strong as the strongest, so a small error could make them change places.", "The Born charges, as means over directions and each element's atoms, are 1.85 for Mn, 0.63 for V and −1.54 for Se. A line's dipole needn't follow from the mean Born charges, since their principal values run from 0.97 to 3.51 for Mn and from −1.90 to −1.21 for Se. A flat surface's strongest phonon polariton, at which the permittivity is −1, lies at 244 cm⁻¹.", "The crystal has no gap in r²SCAN+rVV10, and a separate run found one of 1.30 eV in HSE06. That gap is from a start with the d or f orbitals filled another way, which ends 52 meV per atom below the usual start, with no atom moved. A run from such a start needn't keep the magnetic order."]}, "run_times": {"this_property": ["r²SCAN+U+rVV10 single point, 2 runs (8 atoms, 54 k-points, spin-polarised): 20 to 33 s each on 4 vCPUs (AMD EPYC).", "r²SCAN+U+rVV10 search for the lowest filling of the orbitals, 3 runs (8 atoms, 3×3×3 k-mesh, spin-polarised, light settings): 11 s to 2.6 min each on 4 vCPUs (AMD EPYC), summing to 3.9 min.", "r²SCAN+U+rVV10 single point, 8 runs (8 atoms, spin-polarised): from 8 s (32 k-points, light settings) to 23 s (54 k-points) on 4 vCPUs (AMD EPYC), summing to 1.9 min.", "r²SCAN+U+rVV10 relaxation, 4 runs (8 atoms, spin-polarised): from 15 s (5×5×5 k-mesh, 6 steps) to 45 s (108 k-points, 8 steps) on 16 vCPUs, summing to 1.9 min.", "r²SCAN+U+rVV10 single point with band energies, 3 runs (8 atoms, 196 k-points, spin-polarised): from 15 s (bands at 36 k-points) to 20 s (bands at 38 k-points) on 16 vCPUs (AMD EPYC), summing to 52 s.", "r²SCAN+U+rVV10 finite-difference Γ-point phonons with their ground state (8 atoms, 108 k-points, spin-polarised): 2.4 min on 16 vCPUs (AMD EPYC).", "r²SCAN+U+rVV10 single point with Berry-phase polarisation, 13 runs (8 atoms, 7×7×7 k-mesh, spin-polarised): 16 to 85 s each on 16 vCPUs, summing to 7.9 min.", "HSE06 single point (8 atoms, 50 k-points, spin-polarised): 2.4 min on 16 vCPUs (AMD EPYC).", "HSE06 DFPT permittivity and Born charges with their ground state (8 atoms, 50 k-points, further k-points of its own for the field's response, spin-polarised): 7.5 min on 32 vCPUs (AMD EPYC).", "Together these used 8.6 vCPU-hours."]}}